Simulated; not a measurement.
{"formula": "BiRhO3", "space_group": "Pnma", "property": "Bader charges", "method": {"name": "r²SCAN, with Bader's analysis of the density", "program": "our DFT code", "known_error": "In our tests on over 100 crystals, our DFT code's and VASP's mean charges of an element differed by 0.01 e in the median, and by about 0.3 e at most, in perchlorates, where our DFT code's match a calculation with all the electrons."}, "notes": ["A Bader charge is not an oxidation state: in a salt it's usually smaller, and in an alloy it also counts how the atoms share the space.", "Our own script averages the atoms' charges, and gives any maximum of the density on a bond between two like atoms of a non-metal or metalloid to those atoms.", "The values leave out spin–orbit coupling.", "The remaining notes are on the crystal's structure and ground state.", "A real form can lie above another if it is made at high pressure or temperature. DFT can also misrank two forms, as r²SCAN puts rutile above anatase, and hcp Co above bcc.", "The ground state's two gaps alone don't show whether spin–orbit coupling has inverted the bands."], "caution": "The crystal's structure or ground state is in some doubt; see the notes after the results.", "values": {"mean_charges_e": {"Bi": 2.0, "Rh": 1.31, "O": -1.1}, "mean_basin_volumes_Å3": {"Bi": 15.9, "Rh": 11.9, "O": 11.0}}, "structure": {"cell": {"a": 5.853, "b": 7.756, "c": 5.361}, "sites": [["Bi", "4c", 0.0632, 0.25, 0.4846], ["Rh", "4a", 0, 0, 0], ["O", "4c", 0.4589, 0.25, 0.618], ["O", "8d", 0.1865, 0.5428, 0.6723]], "relaxed_in": "r²SCAN", "starting_structure": "a calculated one from the Materials Project"}, "ground_state": {"method": "r²SCAN", "program": "our DFT code", "energy_above_hull_meV_per_atom": 26, "magnetic_order": "none"}, "notes_on_the_results": {"notes": ["The remaining notes are on the crystal's structure and ground state.", "Another structure of this formula, one built by analogy with a form of CaRhO₃, in space group Cmcm, lies 25 meV per atom below the crystal.", "In our tests on compounds of Rh, Ir, Pd, Pt or Au with oxygen or a halogen, so narrow a gap in r²SCAN was typically 45 to 65% narrower than HSE06's, which may itself be too wide."]}, "run_times": {"this_property": ["Our DFT code, r²SCAN single point with Bader charges (20 atoms, 160 k-points): 27 s on 4 vCPUs (AMD EPYC)."]}}